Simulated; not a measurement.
{"formula": "LaPtCu2", "space_group": "R3m", "property": "Bader charges", "method": {"name": "r²SCAN, with Bader's analysis of the density", "program": "our DFT code", "known_error": "In our tests on over 100 crystals, our DFT code's and VASP's mean charges of an element differed by 0.01 e in the median, and by about 0.3 e at most, in perchlorates, where our DFT code's match a calculation with all the electrons."}, "notes": ["Sites are numbered by element in the order of the structure's list, and are given only where an element's atoms differ by 0.05 e or more.", "A Bader charge is not an oxidation state: in a salt it's usually smaller, and in an alloy it also counts how the atoms share the space.", "Our own script averages the atoms' charges, and gives any maximum of the density on a bond between two like atoms of a non-metal or metalloid to those atoms.", "Electrons between the atoms, as in an electride, count as an atom's unless the density has a maximum there.", "The values leave out spin–orbit coupling."], "values": {"mean_charges_e": {"La": 1.57, "Pt": -1.23, "Cu": -0.17}, "charges_of_unlike_sites_e": {"Cu1": -0.05, "Cu2": -0.29}, "mean_basin_volumes_Å3": {"La": 22.2, "Pt": 24.4, "Cu": 15.6}}, "structure": {"cell": {"a": 4.267, "c": 14.817}, "sites": [["La", "3a", 0, 0, 0], ["Pt", "3a", 0, 0, 0.2078], ["Cu", "3a", 0, 0, 0.4965], ["Cu", "3a", 0, 0, 0.802]], "relaxed_in": "r²SCAN", "starting_structure": "a calculated one from the Alexandria database"}, "ground_state": {"method": "r²SCAN", "program": "our DFT code", "energy_above_hull_meV_per_atom": 95, "magnetic_order": "none"}, "run_times": {"this_property": ["Our DFT code, r²SCAN single point with Bader charges (4 atoms, 3,125 k-points): 39 s on 4 vCPUs (AMD EPYC)."]}}